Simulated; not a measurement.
{"formula": "BaCaZn2Ga2", "space_group": "P-3m1", "property": "plasma frequency and Fermi velocity", "method": {"name": "r²SCAN", "program": "The DFT code and BoltzTraP2 26.3.1", "known_error": "In our tests on 28 metals, its plasma frequencies missed the measured ones by 13% in the median and were mostly too high, most of all in the magnets Fe and FeSn, at 1.7 and 2.6 times the measured."}, "notes": ["BoltzTraP2 interpolated the bands from 168 irreducible k-points. The sums over the Fermi surface are at 300 K, without spin–orbit coupling. The plasma frequency is Drude's, unscreened. All electrons are taken to have one mean free path λ, which isn't calculated. Correlations that make electrons heavier are left out."], "values": {"plasma_frequency_eV": 3.61, "rms_fermi_velocity_1e5_m_per_s": 5.66, "resistivity_times_mean_free_path_1e-16_ohm_m2": 23.0, "lowest_plasma_frequency_eV": 3.29, "highest_plasma_frequency_eV": 3.75, "resistivity_times_mean_free_path_along_best_axis_1e-16_ohm_m2": 21.4, "resistivity_times_mean_free_path_along_worst_axis_1e-16_ohm_m2": 27.0}, "structure": {"cell": {"a": 4.579, "c": 8.003}, "sites": [["Ba", "1a", 0, 0, 0], ["Ca", "1b", 0, 0, 0.5], ["Zn", "2d", "1/3", "2/3", 0.3104], ["Ga", "2d", "1/3", "2/3", 0.6963]], "relaxed_in": "r²SCAN", "starting_structure": "a calculated one from the Alexandria database"}, "ground_state": {"method": "r²SCAN", "program": "dft", "energy_above_hull_meV_per_atom": 0, "magnetic_order": "none"}, "notes_on_the_results": {"notes": ["The plasma frequency is 3.75 eV in the ab plane and 3.29 along c, with a root mean square of 3.61. On their own k-mesh, these sums have 0.38 states per eV and atom at the Fermi level.", "The resistivity times λ is 21.4 × 10⁻¹⁶ Ω m² in the ab plane and 27.0 along c, with a harmonic mean of 23.0."]}, "run_times": {"this_property": ["r²SCAN single point with band energies, 2 runs (6 atoms, 375 k-points): 15 s (bands at 69 k-points) and 22 s (bands at 168 k-points) on 4 vCPUs (AMD EPYC).", "r²SCAN single point with band energies (6 atoms, 375 k-points, bands at 320 k-points): 11 s on 16 vCPUs (AMD EPYC).", "BoltzTraP2, band interpolation and Boltzmann transport, 2 runs (6 atoms, 6 bands): 9 s (69 irreducible k-points) and 11 s (168 irreducible k-points) on 4 vCPUs (AMD EPYC).", "Together these used 6.7 vCPU-minutes."]}}